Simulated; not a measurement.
{"formula": "Ti6CoTe2", "space_group": "P-62m", "property": "electric field gradients and quadrupole couplings", "method": {"name": "r²SCAN", "program": "dft", "known_error": "In our tests on 74 crystals, 83 quadrupole couplings of various elements lay typically 10% from the measured ones, and within 25% four times in five, though small ones can be far off."}, "notes": ["The gradients are for atoms at rest. Vzz is the tensor's principal value of largest size. A coupling is the size of eQVzz/h, for the isotope's tabulated quadrupole moment Q (Stone, IAEA, INDC(NDS)-0833, 2021). A site's number counts its element's sites in the structure's order.", "Spin–orbit coupling is left out, which can move the gradients at and beside Te. In our tests it moved some heavy elements' by next to nothing, and Bi's in Bi₂Se₃ by over half."], "caution": "Some of these results are doubtful; see the notes after them.", "structure": {"cell": {"a": 7.209, "c": 3.447}, "sites": [["Ti", "3f", 0.3972, 0, 0], ["Ti", "3g", 0.7646, 0, 0.5], ["Co", "1a", 0, 0, 0], ["Te", "2d", "1/3", "2/3", 0.5]], "relaxed_in": "r²SCAN", "starting_structure": "a calculated one from the Open Quantum Materials Database"}, "values": {"sites": {"Ti1": {"Vzz_1e21_V_per_m2": -4.21, "asymmetry": 0.82, "isotope": "49Ti", "quadrupole_coupling_size_MHz": 25.1, "highest_NQR_line_MHz": 4.99}, "Ti2": {"Vzz_1e21_V_per_m2": -2.19, "asymmetry": 0.86, "isotope": "49Ti", "quadrupole_coupling_size_MHz": 13.1, "highest_NQR_line_MHz": 2.58}, "Co": {"Vzz_1e21_V_per_m2": 5.76, "asymmetry": 0.0, "Vzz_axis": "along c", "isotope": "59Co", "quadrupole_coupling_size_MHz": 58.5, "highest_NQR_line_MHz": 12.5}, "Te": {"Vzz_1e21_V_per_m2": -5.57, "asymmetry": 0.0}}}, "ground_state": {"method": "r²SCAN", "program": "dft", "energy_above_hull_meV_per_atom": 26, "magnetic_order": "none"}, "notes_on_the_results": {"notes": ["By Löwdin's projections, Co's d orbitals hold 7.87 electrons, and dxy + dx²−y² − (dxz + dyz)/2 − dz² is +0.07, with z along the axis of Vzz. These counts move charge from anions to cations, so they compare only between sites with like neighbours, and to about 0.03 electron. A positive imbalance makes Vzz more positive, but uneven p orbitals, which aren't counted, often outweigh it.", "At Ti1, Ti2 and Te, a coarser mesh of k-points may change the gradient by up to a quarter, or by 0.04 × 10²¹ V/m² where it is small.", "Where the asymmetry is near 1, Vzz's sign and axis say little."]}, "run_times": {"this_property": ["r²SCAN single point with electric field gradients (9 atoms, 3,456 k-points): 28 s on 16 vCPUs (AMD EPYC).", "r²SCAN single point with electric field gradients (9 atoms, 1,458 k-points): 56 s on 4 vCPUs (AMD EPYC).", "r²SCAN single point (9 atoms, 686 k-points): 29 s on 4 vCPUs (AMD EPYC).", "Together these used 13 vCPU-minutes."]}}